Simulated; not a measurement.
{"formula": "CaZn2(O2)(PO4)2", "space_group": "Pbcn", "property": "refractive index and optical absorption", "method": {"name": "r²SCAN by independent particles, moved to HSE06's gap, without excitons, local fields, phonons or spin–orbit coupling", "program": "dft", "known_error": "We have no test on magnets, and in our tests on 54 other crystals with direct gaps over 1.2 eV, it missed the refractive index measured below the gap by 3% on average."}, "notes": ["In a magnet one shift for all transitions is crude, and those within an ion's own shell, which colour many such crystals, are missing.", "The onsets share the error of HSE06's gap. We have no test on such magnets, and in our tests on 44 magnetic insulators of 3d metals HSE06 missed the measured gap by 0.7 eV on average.", "Coordinates of k are in the reciprocal axes of the conventional cell.", "The remaining notes are on the crystal's structure and ground state.", "Where the moments lie on non-metals, the gap in r²SCAN can be far narrower than a hybrid functional's.", "r²SCAN can choose the wrong magnetic order, or give one to a crystal that really has none."], "values": {"refractive_index_at_long_wavelengths": 1.58, "electronic_permittivity": 2.5, "refractive_index_at_589_nm": 1.6, "refractive_index_at_589_nm_by_polarisation": {"along a": 1.6, "along b": 1.61, "along c": 1.59}, "birefringence_at_long_wavelengths": 0.018, "birefringence_at_589_nm": 0.021, "abbe_number": 47, "onset_of_direct_absorption_at_1_per_μm_eV": 3.45, "onset_above_band_gap_eV": 0.02, "onset_of_direct_absorption_at_10_per_μm_eV": 7.81, "direct_absorption_at_589_nm_per_μm": 0, "efficiency_of_an_ideal_solar_cell_0.5_μm_thick_by_direct_absorption_percent": 1.2}, "structure": {"cell": {"a": 16.463, "b": 7.43, "c": 6.655}, "sites": [["Ca", "4c", 0, 0.1215, 0.25], ["Zn", "8d", 0.2132, 0.4875, 0.2171], ["P", "8d", 0.1491, 0.1768, 0.9608], ["O", "8d", 0.0225, 0.4392, 0.4783], ["O", "8d", 0.0738, 0.0581, 0.9535], ["O", "8d", 0.1424, 0.2853, 0.1589], ["O", "8d", 0.1552, 0.2948, 0.7748], ["O", "8d", 0.2275, 0.0561, 0.9702]], "relaxed_in": "r²SCAN", "starting_structure": "a calculated one from the Alexandria database"}, "ground_state": {"method": "r²SCAN", "program": "dft", "energy_above_hull_meV_per_atom": 35, "magnetic_order": "antiferromagnetic"}, "notes_on_the_results": {"notes": ["Every transition is moved up by 1.62 eV, which makes the least direct gap 3.44 eV, as in HSE06. That is also its band gap, to within 0.02 eV.", "The transition across r²SCAN's least direct gap, at the zone-boundary point k = (0.5, 0.5, 0), is forbidden or nearly so: its Kane energy 2|p|²/m is under 0.01 eV. No transition at that point up to 3.0 eV higher has a mean Kane energy of 1 eV.", "Some polarisation reaches 1 per μm at 3.44 eV, and at 3.67 eV all of them do, a spread of 0.23 eV. By axis, it is first reached at 3.48 eV along a, 3.44 eV along b and 3.67 eV along c. In between, the strongest absorption falls back to 1.1 per μm, at 3.58 eV.", "Up to 10 eV, the mean ε₂, smoothed by 0.1 eV, has peaks of 0.23 at 3.8 eV and 2.8 at 9.4 eV."]}, "run_times": {"this_property": ["HSE06 single point with band energies (60 atoms, 12 k-points, bands at 7 k-points, spin-polarised): 93 s on 32 vCPUs (Intel Xeon).", "r²SCAN single point with independent-particle optics (60 atoms, 60 k-points, 30-point k-mesh for the optics, 403 bands, k·p interpolation between the k-points, spin-polarised): 4.2 min on 16 vCPUs (Intel Xeon).", "r²SCAN single point with independent-particle optics (60 atoms, 60 k-points, 1 k-point for the optics, 104 empty bands, spin-polarised): 3.2 min on 16 vCPUs (Intel Xeon).", "Together these used 2.8 vCPU-hours."]}}